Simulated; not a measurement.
{"formula": "Nb3TeI4Cl3", "space_group": "P3m1", "property": "band gap", "method": {"name": "HSE06, without phonons or spin–orbit coupling, but for the values that name the coupling", "program": "dft", "known_error": "We have no test on such crystals, and in our tests on other compounds of early transition metals HSE06 was usually wider than the measured gap, mostly an edge of absorption, by 0.4 to 1.0 eV."}, "notes": ["The change that spin–orbit coupling makes to the gap is from HSE06 made self-consistent with it."], "values": {"band_gap_eV": 1.56, "gap_type": "indirect, but nearly direct", "valence_top_at": "Γ", "conduction_bottom_at": "M", "least_direct_gap_eV": 1.57, "least_direct_gap_at": "M", "band_gap_with_spin_orbit_eV": 1.45, "gap_type_with_spin_orbit": "indirect", "least_direct_gap_with_spin_orbit_eV": 1.54}, "structure": {"cell": {"a": 7.464, "c": 6.694}, "sites": [["Nb", "3d", 0.1306, 0.8694, 0], ["Te", "1a", 0, 0, 0.3154], ["I", "1b", "1/3", "2/3", 0.764], ["I", "3d", 0.5025, 0.4975, 0.2299], ["Cl", "3d", 0.8428, 0.1572, 0.7696]], "relaxed_in": "r²SCAN+rVV10", "starting_structure": "a calculated one, made by putting other elements into a structure from the Materials Project or the Crystallography Open Database and relaxing it with the learned potential PET-OMat"}, "ground_state": {"method": "r²SCAN+rVV10", "program": "dft", "energy_above_hull_meV_per_atom": 2, "band_gap_eV": 0.93, "band_gap_with_spin_orbit_eV": 0.9, "magnetic_order": "none"}, "run_times": {"this_property": ["HSE06 single point with band energies, 2 runs (11 atoms): 12 s (18 k-points, bands at 1 k-point) and 99 s (4×4×4 k-mesh, bands at 3 k-points) on 16 vCPUs.", "HSE06+SOC single point with band energies (11 atoms, 18 k-points, bands at 1 k-point): 86 s on 32 vCPUs (Intel Xeon).", "Together these used 75 vCPU-minutes."]}}